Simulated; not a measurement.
{"formula": "MnGa2S4", "space_group": "I-4", "property": "band gap", "method": {"name": "HSE06, without phonons or spin–orbit coupling", "program": "dft", "known_error": "In our tests on eight chalcogenides of divalent manganese, HSE06 missed the measured gap by 0.3 eV on average, and was about 1 eV too narrow in the one oxide."}, "notes": ["Whether the gap is direct is judged in the zone of the magnetic cell, which is twice as large as the crystal's primitive cell and folds its bands.", "Excitations within a partly filled d shell can absorb light far below this gap.", "The remaining notes are on the crystal's structure and ground state.", "r²SCAN can choose the wrong magnetic order, or give one to a crystal that really has none."], "structure": {"cell": {"a": 5.458, "c": 10.278}, "sites": [["Mn", "2a", 0, 0, 0], ["Ga", "2b", 0, 0, 0.5], ["Ga", "2c", 0, 0.5, 0.25], ["S", "8g", 0.2393, 0.24, 0.369]], "relaxed_in": "r²SCAN", "starting_structure": "a calculated one from the Materials Project"}, "values": {"band_gap_eV": 3.52, "gap_type": "direct", "least_direct_gap_eV": 3.52}, "measured": ["Measured: band gap 3.47 eV (single crystal, in the basal plane, spectroscopic ellipsometry).", "Measured: band gap 3.75 eV (single crystal, along c, spectroscopic ellipsometry)."], "ground_state": {"method": "r²SCAN", "program": "dft", "energy_above_hull_meV_per_atom": 0, "band_gap_eV": 2.53, "magnetic_order": "antiferromagnetic"}, "run_times": {"this_property": ["HSE06 single point with band energies (14 atoms, 24 k-points, bands at 3 k-points, spin-polarised): 13 min on 16 vCPUs (AMD EPYC)."]}}